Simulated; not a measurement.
{"material": "amorphous Mg₂Nb₂O₇ on GaAs", "family": "amorphous insulators on silicon, germanium and other cubic channels", "design": {"channel": "GaAs", "host": "Nb", "guest": "Mg", "share": 0.5, "nitrogen": 0}, "what": "one cell of amorphous Mg₂Nb₂O₇", "formula": "Mg20Nb20O70", "method": "Quenched from the melt with the learned potential PET-MAD, which also gave the vibrations, and relaxed with its cell in r²SCAN (our DFT code). The gap with vibrations is from one snapshot, so its difference from the gap at rest is noisy. A gap is at Γ. It passes over one filled level for every 20 anions, and up to as many empty ones that are spread over fewer than ten atoms. The number of empty levels that are passed over is 2 in r²SCAN, 1 in HSE06, and in dielectric-dependent PBE0 1 at rest and 2 in the snapshot. So those four gaps may not all end on the same level. With 1 empty level passed over in each, and the same filled ones, the gaps would be 3.58, 4.68, 5.82 and 5.74 eV. Our DFT code is version 0.2.0, and VASP is version 6.6.1, in our patched build r10. PET-MAD gives forces in two ways, as the gradient of its energy and by a quicker direct prediction, which needn't agree with it. This cell was quenched with the gradient, and the glasses in the method's own check against measurements with the direct forces. The optical permittivity is from r²SCAN in VASP.", "check_against_measurements": {"summary": "This method failed its check, against internal photoemission from one group on 12 channels and photoemission from seven groups on silicon. Between channels, a change in the insulator's conduction edge over the channel's valence edge was 0.68 eV off (root mean square), where 0.5 was allowed and predicting no change gives 0.70. A change of insulator was 0.69 eV off for electrons, against 0.64, and 0.87 for holes, against 0.92. Without silica, both were about twice as far off as predicting no change. Against internal photoemission, the conduction edges of insulators other than silica lay 0.5 eV too low on silicon, on average, and 0.5 eV too high on germanium. Barriers for holes were 0.7 eV too high on average, and Al₂O₃'s and HfO₂'s on silicon 0.9 to 2.3 eV too high. Nine of the alloy channels weren't compared, SiGe among them. The channel's gap, which the barrier for electrons subtracts, is unchecked, as are the density, the permittivity and the bonds.", "properties": {}}, "caveats": ["By our own rule, a cell is partly crystallised if its cations' strongest Bragg peak is over half a perfect crystal's. Glassy ones have 0.15 to 0.4 of it, and some lie between.", "The hybrid's gaps of these glasses can miss those of real films by about 2 eV either way. Silica's is 9.9 eV against a measured 8.9 (Afanas'ev and Stesmans, 2000)."], "quench_ps": 14.1, "partly_crystallised": false, "density_g_cm3": 3.752, "optical_permittivity_zz": 3.455, "gap_ev": {"r2scan": 3.665, "hse06": 4.679, "dielectric_dependent_pbe0": 5.818, "dielectric_dependent_pbe0_with_vibrations": 5.74}, "cations": {"Mg": {"anions_around": 5.0, "median_bond_angstrom": 2.032}, "Nb": {"anions_around": 5.05, "median_bond_angstrom": 1.916}}, "largest_force_left_ev_angstrom": 0.025, "structure_from_learned_potential": {"lattice_angstrom": [[11.562, 0.0, 0.0], [0.0, 11.562, 0.0], [0.0, 0.0, 11.562]], "sites_fractional": [["Nb", 0.3614, 0.6287, 0.3997], ["O", 0.9469, 0.1355, 0.0009], ["O", 0.8084, 0.6379, 0.4948], ["Nb", 0.8818, 0.3605, 0.7291], ["Mg", 0.6071, 0.7231, 0.4535], ["Nb", 0.0832, 0.5958, 0.6756], ["O", 0.486, 0.3075, 0.35], ["Mg", 0.8292, 0.3446, 0.241], ["Mg", 0.5052, 0.0972, 0.0667], ["O", 0.1362, 0.2916, 0.9811], ["Mg", 0.7733, 0.7891, 0.2731], ["O", 0.0872, 0.8123, 0.1547], ["O", 0.8636, 0.248, 0.6169], ["Mg", 0.4312, 0.8086, 0.9713], ["Mg", 0.7618, 0.2049, 0.4879], ["Mg", 0.9757, 0.1112, 0.6377], ["O", 0.6439, 0.594, 0.0257], ["O", 0.0202, 0.4387, 0.7067], ["Mg", 0.498, 0.1493, 0.4122], ["O", 0.6018, 0.8486, 0.9523], ["O", 0.8875, 0.0433, 0.5043], ["O", 0.6366, 0.8807, 0.1879], ["O", 0.4691, 0.4601, 0.0958], ["Nb", 0.9271, 0.0667, 0.3454], ["O", 0.8364, 0.1984, 0.3276], ["O", 0.0761, 0.0929, 0.3011], ["Mg", 0.2663, 0.591, 0.9291], ["O", 0.8394, 0.3406, 0.8883], ["O", 0.7777, 0.4767, 0.6882], ["O", 0.9812, 0.3796, 0.1695], ["O", 0.4187, 0.8679, 0.8099], ["O", 0.2991, 0.9414, 0.6038], ["O", 0.5995, 0.4132, 0.9109], ["O", 0.8866, 0.4328, 0.3794], ["Nb", 0.4554, 0.9186, 0.6711], ["Nb", 0.457, 0.3462, 0.9774], ["O", 0.4192, 0.9484, 0.0794], ["O", 0.6715, 0.6745, 0.7895], ["O", 0.1377, 0.0072, 0.9657], ["O", 0.4559, 0.7316, 0.1384], ["Mg", 0.6693, 0.9867, 0.3275], ["O", 0.3373, 0.1365, 0.464], ["O", 0.3233, 0.5698, 0.5395], ["O", 0.8299, 0.7787, 0.1024], ["Nb", 0.7194, 0.9037, 0.0407], ["Nb", 0.1144, 0.4085, 0.1], ["O", 0.0543, 0.5745, 0.5119], ["O", 0.117, 0.5674, 0.0477], ["Nb", 0.105, 0.1595, 0.8932], ["O", 0.7375, 0.1446, 0.8273], ["Mg", 0.3893, 0.3626, 0.2227], ["O", 0.226, 0.1445, 0.7915], ["O", 0.939, 0.6611, 0.2639], ["Mg", 0.1578, 0.8128, 0.3063], ["O", 0.6812, 0.3519, 0.475], ["O", 0.6462, 0.0841, 0.4694], ["Nb", 0.1335, 0.8522, 0.0074], ["O", 0.2893, 0.9224, 0.2847], ["O", 0.2271, 0.3896, 0.205], ["O", 0.7088, 0.8496, 0.4181], ["O", 0.816, 0.9058, 0.9082], ["O", 0.4352, 0.1022, 0.6801], ["O", 0.1487, 0.7525, 0.6374], ["Mg", 0.6844, 0.8504, 0.796], ["O", 0.6137, 0.9876, 0.7109], ["O", 0.2126, 0.5658, 0.7678], ["O", 0.2976, 0.3177, 0.6339], ["O", 0.2592, 0.7669, 0.9697], ["O", 0.6514, 0.6609, 0.2738], ["Mg", 0.9253, 0.8392, 0.7896], ["Nb", 0.9256, 0.5765, 0.4103], ["Nb", 0.8027, 0.1865, 0.9763], ["Nb", 0.2868, 0.1643, 0.6203], ["O", 0.5292, 0.8033, 0.5956], ["O", 0.8444, 0.9604, 0.2595], ["Mg", 0.6244, 0.4395, 0.6167], ["Nb", 0.9543, 0.6732, 0.0906], ["O", 0.9572, 0.6672, 0.7388], ["Mg", 0.7476, 0.4456, 0.0053], ["O", 0.7992, 0.8337, 0.6742], ["Mg", 0.2119, 0.0494, 0.3874], ["O", 0.0093, 0.7703, 0.9452], ["O", 0.5097, 0.1869, 0.9055], ["O", 0.9984, 0.1996, 0.7835], ["Mg", 0.7381, 0.9412, 0.556], ["Nb", 0.4393, 0.892, 0.2314], ["O", 0.6878, 0.0709, 0.048], ["Mg", 0.3381, 0.4764, 0.6829], ["O", 0.028, 0.9522, 0.7088], ["O", 0.45, 0.7676, 0.3732], ["O", 0.601, 0.278, 0.6765], ["O", 0.4431, 0.5259, 0.2944], ["O", 0.5026, 0.5055, 0.7194], ["O", 0.421, 0.2411, 0.1001], ["O", 0.1374, 0.1009, 0.5691], ["Nb", 0.5921, 0.4311, 0.3719], ["O", 0.2253, 0.665, 0.3337], ["O", 0.5688, 0.5525, 0.4841], ["O", 0.505, 0.0325, 0.2818], ["Nb", 0.5644, 0.5742, 0.8513], ["Nb", 0.1388, 0.9056, 0.5985], ["Mg", 0.7966, 0.6611, 0.6665], ["O", 0.4348, 0.6423, 0.9092], ["O", 0.1031, 0.8994, 0.4414], ["O", 0.3366, 0.4153, 0.9054], ["Nb", 0.5561, 0.6045, 0.1603], ["O", 0.6745, 0.4431, 0.2348], ["O", 0.7613, 0.2942, 0.0877], ["O", 0.8781, 0.5542, 0.035], ["Nb", 0.5852, 0.1523, 0.763]]}, "structure_after_r2scan": {"lattice_angstrom": [[11.589, 0.111, 0.32], [0.111, 11.438, -0.02], [0.32, -0.02, 11.576]], "sites_fractional": [["Nb", 0.3445, 0.6415, 0.3962], ["O", 0.9432, 0.1159, 0.9867], ["O", 0.8199, 0.6237, 0.494], ["Nb", 0.8839, 0.3604, 0.7319], ["Mg", 0.5885, 0.726, 0.4616], ["Nb", 0.0913, 0.597, 0.6769], ["O", 0.5062, 0.32, 0.3533], ["Mg", 0.8462, 0.3419, 0.2391], ["Mg", 0.5073, 0.0968, 0.0518], ["O", 0.1395, 0.2716, 0.9724], ["Mg", 0.7684, 0.774, 0.2742], ["O", 0.0781, 0.8199, 0.155], ["O", 0.8682, 0.2558, 0.6109], ["Mg", 0.4252, 0.8123, 0.9733], ["Mg", 0.7603, 0.2129, 0.4913], ["Mg", 0.9758, 0.1167, 0.6304], ["O", 0.6409, 0.598, 0.0239], ["O", 0.02, 0.4413, 0.7106], ["Mg", 0.5064, 0.1581, 0.4137], ["O", 0.5969, 0.844, 0.9518], ["O", 0.8871, 0.039, 0.5063], ["O", 0.631, 0.8684, 0.1909], ["O", 0.4733, 0.4641, 0.1085], ["Nb", 0.9234, 0.0575, 0.3456], ["O", 0.8487, 0.1994, 0.3307], ["O", 0.0762, 0.0627, 0.298], ["Mg", 0.263, 0.5927, 0.9294], ["O", 0.8311, 0.3378, 0.8916], ["O", 0.7753, 0.4763, 0.6954], ["O", 0.9961, 0.3665, 0.1523], ["O", 0.4064, 0.8881, 0.8203], ["O", 0.3029, 0.9499, 0.5986], ["O", 0.5949, 0.409, 0.9205], ["O", 0.9202, 0.4301, 0.3685], ["Nb", 0.4485, 0.9262, 0.6766], ["Nb", 0.4505, 0.3488, 0.9895], ["O", 0.4204, 0.9548, 0.0838], ["O", 0.6692, 0.6743, 0.7846], ["O", 0.1422, 0.0019, 0.9555], ["O", 0.4451, 0.735, 0.1421], ["Mg", 0.6673, 0.9799, 0.3282], ["O", 0.3391, 0.1522, 0.453], ["O", 0.308, 0.5858, 0.5398], ["O", 0.8254, 0.7721, 0.0999], ["Nb", 0.714, 0.8932, 0.0376], ["Nb", 0.1334, 0.3988, 0.0882], ["O", 0.0664, 0.5785, 0.5157], ["O", 0.1135, 0.5637, 0.0484], ["Nb", 0.0981, 0.1492, 0.8815], ["O", 0.7277, 0.1465, 0.8234], ["Mg", 0.3932, 0.3663, 0.2401], ["O", 0.2205, 0.1332, 0.772], ["O", 0.9341, 0.661, 0.2621], ["Mg", 0.1488, 0.8336, 0.3018], ["O", 0.7021, 0.3709, 0.4589], ["O", 0.6522, 0.087, 0.4649], ["Nb", 0.1264, 0.8492, 0.0052], ["O", 0.2869, 0.9331, 0.2918], ["O", 0.2324, 0.381, 0.202], ["O", 0.7015, 0.8409, 0.4208], ["O", 0.8124, 0.8978, 0.9034], ["O", 0.439, 0.1118, 0.6649], ["O", 0.1524, 0.7605, 0.6622], ["Mg", 0.6823, 0.8507, 0.7926], ["O", 0.6093, 0.9891, 0.7112], ["O", 0.2166, 0.5596, 0.7695], ["O", 0.3007, 0.3263, 0.6315], ["O", 0.2581, 0.7638, 0.9773], ["O", 0.6358, 0.6447, 0.2851], ["Mg", 0.9258, 0.838, 0.7822], ["Nb", 0.9459, 0.5748, 0.4083], ["Nb", 0.802, 0.18, 0.9699], ["Nb", 0.2881, 0.1718, 0.6125], ["O", 0.5205, 0.8012, 0.6081], ["O", 0.8376, 0.9544, 0.264], ["Mg", 0.6337, 0.4422, 0.6112], ["Nb", 0.9531, 0.6624, 0.0891], ["O", 0.9572, 0.6658, 0.7379], ["Mg", 0.7379, 0.4386, 0.0311], ["O", 0.8019, 0.8326, 0.6698], ["Mg", 0.2111, 0.0648, 0.39], ["O", 0.0106, 0.7605, 0.9443], ["O", 0.4949, 0.1939, 0.8967], ["O", 0.9931, 0.205, 0.7784], ["Mg", 0.7426, 0.9378, 0.5519], ["Nb", 0.4373, 0.9003, 0.2351], ["O", 0.6821, 0.0632, 0.0423], ["Mg", 0.3469, 0.4866, 0.6694], ["O", 0.0252, 0.9644, 0.7141], ["O", 0.4392, 0.7752, 0.379], ["O", 0.6152, 0.273, 0.6561], ["O", 0.4369, 0.5312, 0.3039], ["O", 0.5045, 0.4958, 0.7261], ["O", 0.4366, 0.2429, 0.1121], ["O", 0.1397, 0.1058, 0.5572], ["Nb", 0.6066, 0.4496, 0.3646], ["O", 0.2129, 0.6776, 0.328], ["O", 0.5677, 0.5549, 0.4929], ["O", 0.5062, 0.0324, 0.2911], ["Nb", 0.5678, 0.5709, 0.8516], ["Nb", 0.1425, 0.9103, 0.6054], ["Mg", 0.8032, 0.6579, 0.6636], ["O", 0.436, 0.642, 0.9098], ["O", 0.0998, 0.8863, 0.4584], ["O", 0.3142, 0.4201, 0.9535], ["Nb", 0.5472, 0.6096, 0.1594], ["O", 0.6942, 0.443, 0.2207], ["O", 0.7686, 0.2754, 0.0941], ["O", 0.8736, 0.5441, 0.0429], ["Nb", 0.5837, 0.1568, 0.7552]]}, "run_times": ["r²SCAN and HSE06 on the channel's crystal in our DFT code (8 atoms): 46 s on 16 vCPUs (Intel Xeon).", "melt and quench of the insulator on the channel with PET-MAD, 10 runs (243 atoms): 512 to 2,111 s each on 16 vCPUs (AMD EPYC, Intel Xeon).", "r²SCAN relaxation of the stack in our DFT code, 10 runs (243 atoms): 251 to 1,042 s each on 16 vCPUs (AMD EPYC, Intel Xeon).", "melt, quench and vibrations of the glass with PET-MAD, on its energy's gradient, 6 runs (110 atoms): 4,148 to 4,518 s each on 4 vCPUs (AMD EPYC).", "r²SCAN relaxation of the glass in our DFT code, 6 runs (110 atoms): 170 to 470 s each on 16 vCPUs (AMD EPYC, Intel Xeon).", "levels of the glass in our DFT code, once with HSE06 and twice with dielectric-dependent PBE0, 6 runs (110 atoms): 297 to 519 s each on 16 vCPUs (AMD EPYC)."]}